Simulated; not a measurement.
{"formula": "Ba8Au3In2", "space_group": "Cmmm", "property": "optical response and colour of a metal", "method": {"name": "r²SCAN", "program": "dft", "known_error": "In our tests on 21 metals, its reflectance near 633 nm missed the measured one by 4 percentage points in the median, but by 19 to 28 in copper, TiN and AuAl₂, and in an earlier test by 38 in VN."}, "notes": ["The spectrum is that of independent particles, without local fields or spin–orbit coupling. The free electrons' damping isn't calculated, but taken as 0.1 eV. The transitions between bands are smeared by 0.1 eV, and their lifetimes, which would smooth peaks and dips, are left out.", "A reflectance is a flat surface's at normal incidence, and the colour is that of its mirror reflection in daylight. They and ε are means over polarisations. The film is free-standing and has that mean ε, and the sunlight is AM1.5G. The sphere is far smaller than the wavelength, and a value for a range is a mean over photon energy.", "r²SCAN puts the filled d bands of Au too high, so any transitions from them begin too low, in a true metal by some tenths of an eV.", "The lowest plasmon is taken as the first energy at which ε₁ rises through zero with an ε₂ under 2, or under 5 if that zero is sharp. The strongest peak of energy loss can lie far higher. Over 8 eV ε₁ often grazes zero, so the plasmon can be many eV wide, and another zero could have counted. Its energy hasn't been tested against measurement."], "structure": {"cell": {"a": 11.596, "b": 16.475, "c": 5.789}, "sites": [["Ba", "4i", 0, 0.123, 0], ["Ba", "4i", 0, 0.383, 0], ["Ba", "8q", 0.2425, 0.3801, 0.5], ["Au", "2c", 0.5, 0, 0.5], ["Au", "4g", 0.243, 0, 0], ["In", "4j", 0, 0.2451, 0.5]], "relaxed_in": "r²SCAN", "starting_structure": "a calculated one from the Alexandria database"}, "values": {"unscreened_plasma_energy_of_free_electrons_eV": 2.42, "least_unscreened_plasma_energy_over_polarisations_eV": 1.99, "polarisation_of_plasmon_and_onset": "along c", "lowest_plasmon_eV": 8.54, "interband_onset_eV": null, "reflectance_percent": {"450 nm": 34, "550 nm": 36, "633 nm": 41, "650 nm": 46}, "permittivity_at_633_nm": {"ε1": -1.6, "ε2": 5.8}, "interband_ε2": {"0.5 eV": 48, "0.75 eV": 30, "1 eV": 21, "1.25 eV": 16, "1.5 eV": 11, "2 eV": 5.8, "3 eV": 5.0, "5 eV": 4.4}, "plasmonic_quality_−ε1/ε2_at_633_nm": 0.28, "colour_CIELAB": {"L*": 67, "a*": 0, "b*": 3, "C*": 3}, "sunlight_absorbed_by_an_opaque_piece_percent": 50, "daylight_through_a_10_nm_film_percent": 52, "width_of_hyperbolic_range_eV": 0.0, "absorption_of_a_small_sphere_in_water_um2_per_um3": {"400 to 700 nm": 33, "700 to 1350 nm": 11}, "mean_interband_ε2_from_800_to_2500_nm": 23}, "ground_state": {"method": "r²SCAN", "program": "dft", "energy_above_hull_meV_per_atom": 61, "magnetic_order": "none"}, "notes_on_the_results": {"notes": ["The free electrons' plasma energy is 2.42 eV (2.6 along a, 2.0 along b and 2.6 along c). The plasmon is given for light polarised along c, where the crystal conducts best. That polarisation's ε₁ first rises through zero at 2.19 eV, but with an ε₂ of 5.8 that is too damped to count as a plasmon. The lowest zero that is sharp, or has little loss, is the plasmon at 8.54 eV.", "Up to 8 eV, the mean ε₂ of the transitions between bands has a local peak of 6.2 at 3.6 eV. For light polarised along c, the ε₂ of the transitions between bands is already over 1 at 0.3 eV, the lowest energy that is looked at, so no onset is given. A clear window, in which it stays under 1 just above the plasmon, is looked for only where the plasmon lies under 5 eV.", "At 633 nm, depending on the polarisation, it reflects 38% along a, 41% along b and 43% along c, a contrast of 5 points.", "Between 0.5 and 5 eV, a small sphere of it in water absorbs with its most prominent peak at 2.80 eV, where its cross-section for each volume is 41 μm² per μm³ and ε is −0.93 + 5.6i for the polarisation that absorbs most. By 5 eV that cross-section has risen further, to 95. The sphere's plasmon needs ε₁ near −3.5 and a small ε₂.", "From 2.05 eV to 2.53 eV, ε₁ is negative for one polarisation and positive for another, and that is the widest of several such stretches. But to count as hyperbolic it has to be larger in size than ε₂ in both, and no such range is 0.05 eV wide. Within that stretch it comes nearest at 2.32 eV, where ε is 1.2 + 6.8i along a, −1.7 + 7.2i along b and 0.91 + 6.7i along c."]}, "run_times": {"this_property": ["r²SCAN single point with independent-particle optics (13 atoms, 120 k-points, 60-point k-mesh for the optics, 266 bands, k·p interpolation between the k-points): 2.7 min on 4 vCPUs (AMD EPYC)."]}}